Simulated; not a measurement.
{"formula": "LiScS2", "space_group": "R-3m", "property": "band gap under pressure", "method": {"name": "r²SCAN, from cells of slightly less and more volume with the shape and atoms relaxed, at 0 K", "program": "dft", "known_error": "In our tests of r²SCAN on nine mostly stiff crystals without moments, the gap's dE/d ln V was on average 1.0 eV from the measured one and its dE/dP 7 meV per GPa, though a soft crystal's error per GPa can be many times that."}, "notes": ["The remaining notes are on the crystal's structure and ground state.", "The gap in r²SCAN is typically 20 to 30% too narrow, by our tests."], "caution": "Some of these results are doubtful; see the notes after them.", "values": {"gap_slope_with_pressure_meV_per_GPa": -37.6, "gap_slope_with_log_volume_eV": 2.16, "least_direct_gap_slope_with_log_volume_eV": -0.11, "hydrostatic_bulk_modulus_GPa": 57.5}, "structure": {"cell": {"a": 3.691, "c": 18.228}, "sites": [["Li", "3a", 0, 0, 0], ["Sc", "3b", 0, 0, 0.5], ["S", "6c", 0, 0, 0.2466]], "relaxed_in": "r²SCAN", "starting_structure": "a calculated one from the Materials Project"}, "ground_state": {"method": "r²SCAN", "program": "dft", "energy_above_hull_meV_per_atom": 0, "band_gap_eV": 1.87, "magnetic_order": "none"}, "notes_on_the_results": {"notes": ["With 2% less and more volume (steps of 0.02 in ln V), and the shape and atoms relaxed, the pressure changes by +1.20 and −1.10 GPa, which is a bulk modulus of 57.5 GPa. Each 1% of volume changes a by 0.27% and c by 0.47%.", "The r²SCAN gap changes by −44 meV when squeezed and by +42 meV when stretched, so dE/d ln V is 2.16 eV and dE/dP is −37.6 meV per GPa.", "The least direct gap changes by +2 meV when squeezed and by −3 meV when stretched, so its dE/d ln V is −0.11 eV and its dE/dP is 2.0 meV per GPa.", "A slope of under 1 eV in the volume is within the method's error, so even its sign is unsure."]}, "run_times": {"this_property": ["r²SCAN relaxation in a fixed cell, 5 runs (4 atoms, 500 k-points): from 6 s (1 step) to 9 s (3 steps) on 4 vCPUs (AMD EPYC), summing to 36 s.", "r²SCAN single point with band energies, 3 runs (4 atoms, 108 k-points, bands at 35 k-points): 4 to 5 s each on 4 vCPUs (AMD EPYC), summing to 14 s.", "Together these used 3.3 vCPU-minutes."]}}